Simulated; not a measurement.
{"formula": "NiCO3", "space_group": "R-3c", "property": "lattice thermal conductivity", "of": {"temperature_K": 300}, "method": {"name": "the phonons' Boltzmann equation with three-phonon, four-phonon and isotope scattering but none by spins, and wave-like tunnelling between branches, on forces from r²SCAN+U", "program": "The DFT code, phono3py 4.13 and FourPhonon 1.3, with our own scripts for the force constants", "known_error": "In our test of r²SCAN near 300 K on 44 crystals that are bonded in three dimensions, it lay typically 13% above single crystals' measured values and 50% above polycrystals', and one in ten was off by a factor of 2. None of those was a metal or a magnet, or held hydrogen."}, "notes": ["The crystal is taken as perfectly ordered, and any mixing of its elements on one kind of site, as in a solid solution, would usually lower the conductivity, and greatly if their masses differ widely.", "The conductivity is a mean over directions, for the perfect lattice as it is at 0 K, whether or not that survives to this temperature.", "The force constants were fitted to the forces in 96 randomly displaced supercells, with Born charges found by perturbation theory with PBEsol+U, on the crystal as relaxed in that, with a U of 6.2 eV on Ni.", "The forces are those of the antiferromagnetic state that was calculated, at 0 K. Heat that the spins carry is left out, and so is their scattering of phonons. That scattering would lower the lattice's part, above all where the spins are disordered. In our test at 300 K, MnF₂, MnO and MnTe, and NiO and Fe₂O₃ with a U, came out at 0.7 to 1.4 times their measured conductivities, but Cr₂O₃ at 3.4 times.", "The strongest bonds set the cubic forces' share, which says little of a loosely held atom.", "The carriers' medians are weighted by the heat that each mode carries, and that of the free path needn't be the product of the other two. These medians follow whichever modes still carry the heat, so more scattering can raise them.", "Branches are counted from the lowest at each wavevector.", "The phonons' mesh has 1,089 wavevectors, and a listed mode's share of the heat is that of all its equivalent wavevectors together. The modes nearest Γ also stand for the longer waves that the mesh misses, so their shares, and those of the lowest frequencies, depend on the mesh.", "Tunnelling between branches is in the conductivity, and is left out of the shares of the heat and of the medians.", "The grains' walls are taken to scatter every phonon. The values by axis within one grain have the bulk crystal's tunnelling.", "The heat capacity and the diffusivity too are the vibrations' alone.", "Wavevectors q are in the reciprocal axes of the conventional cell.", "The remaining notes are on the crystal's structure and ground state.", "In our tests on oxides of divalent Mn or Ni, the gap in r²SCAN with a U was mostly too narrow, by up to 1.8 eV.", "r²SCAN+U can choose the wrong magnetic order, or give one to a crystal that really has none."], "caution": "The crystal's structure or ground state is in some doubt; see the notes after the results.", "structure": {"cell": {"a": 4.607, "c": 14.694}, "sites": [["Ni", "6b", 0, 0, 0], ["C", "6a", 0, 0, 0.25], ["O", "18e", 0.2787, 0, 0.25]], "relaxed_in": "r²SCAN+U (U = 2.4 eV on Ni)", "starting_structure": "a measured one from the Crystallography Open Database"}, "values": {"conductivity_W_per_m_K": 14, "conductivity_by_axis_W_per_m_K": {"a": 14, "b": 14, "c": 14}, "isotopically_pure_conductivity_W_per_m_K": 15, "conductivity_in_100_nm_grains_W_per_m_K": 10, "conductivity_by_axis_within_one_100_nm_grain_W_per_m_K": {"a": 10, "b": 10, "c": 9.8}, "frequency_below_which_heat_is_carried_in_100_nm_grains_cm-1": {"50%": 139, "90%": 265}, "percent_of_heat_by_the_lowest_three_branches_in_100_nm_grains": 67, "lattice_thermal_diffusivity_mm2_per_s": 5.2, "isochoric_heat_capacity_MJ_per_m3_K": 2.78, "heat_carriers": {"median_free_path_nm": 26, "median_speed_km_per_s": 3.8, "median_lifetime_ps": 6.2, "percent_of_heat_capacity_that_carries_half_the_heat": 2.5}, "frequency_below_which_heat_is_carried_cm-1": {"50%": 116, "90%": 245}, "percent_of_heat_by_frequency_cm-1": {"0 to 50": 16, "50 to 100": 25, "100 to 150": 26, "150 to 200": 16, "200 to 250": 9, "250 to 300": 7, "over 300": 3}, "percent_of_heat_by_branch": {"1": 25, "2": 25, "3": 25, "4": 6, "5": 3, "6": 2, "7 to 30": 14}, "modes_that_carry_the_most_heat": [{"branch": 2, "at": "q = (1/11, 0, 0)", "equivalent_wavevectors": 6, "frequency_cm-1": 37, "speed_km_per_s": 4.9, "lifetime_ps": 52, "percent_of_heat": 3.9}, {"branch": 3, "at": "q = (0, 0, 1/3)", "equivalent_wavevectors": 2, "frequency_cm-1": 48, "speed_km_per_s": 6.2, "lifetime_ps": 79, "percent_of_heat": 3.6}, {"branch": 3, "at": "q = (1/11, 0, 0)", "equivalent_wavevectors": 6, "frequency_cm-1": 64, "speed_km_per_s": 8.3, "lifetime_ps": 16, "percent_of_heat": 3.3}, {"branch": 3, "at": "q = (0, 1/11, 1/3)", "equivalent_wavevectors": 6, "frequency_cm-1": 74, "speed_km_per_s": 6.9, "lifetime_ps": 17, "percent_of_heat": 2.3}, {"branch": 2, "at": "q = (1/11, 0, 1/3)", "equivalent_wavevectors": 6, "frequency_cm-1": 42, "speed_km_per_s": 4.0, "lifetime_ps": 51, "percent_of_heat": 2.2}, {"branch": 1, "at": "q = (1/11, 0, 1/3)", "equivalent_wavevectors": 6, "frequency_cm-1": 41, "speed_km_per_s": 3.9, "lifetime_ps": 42, "percent_of_heat": 1.8}, {"branch": 1, "at": "q = (0, 1/11, 1/3)", "equivalent_wavevectors": 6, "frequency_cm-1": 44, "speed_km_per_s": 4.1, "lifetime_ps": 35, "percent_of_heat": 1.7}, {"branch": 3, "at": "q = (1/11, 1/11, 1/3)", "equivalent_wavevectors": 12, "frequency_cm-1": 116, "speed_km_per_s": 7.3, "lifetime_ps": 6.0, "percent_of_heat": 1.4}], "heat_capacity_weighted_anharmonic_linewidth_percent_of_frequency": 1.0, "cubic_forces_at_classical_thermal_displacements_percent_of_harmonic": 12, "four_phonon_percent_of_heat_carrying_phonons_scattering": 6, "tunnelling_percent_of_conductivity": 2}, "ground_state": {"method": "r²SCAN+U", "program": "dft", "energy_above_hull_meV_per_atom": 0, "magnetic_order": "antiferromagnetic"}, "notes_on_the_results": {"notes": ["The conductivity would be 7% higher without four-phonon scattering, and 1% higher in the relaxation-time approximation.", "Our own correction for the longest sound waves, which phono3py's mesh samples poorly, gives 10% of the conductivity.", "By the fitted force constants, the lowest optical mode at Γ is 218 cm⁻¹, with 55% of its kinetic energy on O and 38% on Ni; and the lowest mode of the waves that double the cell, at q = (0, 0, 3/2), is 130 cm⁻¹, moving the atoms mostly perpendicular to c, with 52% of its kinetic energy on Ni and 39% on O.", "A separate calculation of its harmonic spectrum, by frozen waves, found no imaginary mode at its own wavevectors.", "The remaining notes are on the crystal's structure and ground state.", "In rougher runs, whose k-points may differ, another magnetic order has nearly the lowest one's energy, and a gap in r²SCAN+U that is about 0.4 eV narrower."]}, "run_times": {"this_property": ["Drawing of randomly displaced supercells: 2 s on 4 vCPUs (AMD EPYC).", "r²SCAN+U single point, 88 runs (spin-polarised): from 8 s (30 atoms, 18 k-points) to 39 s (50 atoms, 12 k-points) on 16 vCPUs, summing to 19 min.", "r²SCAN+U single point, 12 runs (30 atoms, spin-polarised): from 17 s to 31 s (both of those: 12 k-points) on 4 vCPUs (AMD EPYC), summing to 5.1 min.", "PBEsol+U single point, 2 runs (10 atoms, spin-polarised): 7 s (100 k-points) and 18 s (448 k-points) on 4 vCPUs (AMD EPYC).", "PBEsol+U relaxation (10 atoms, 100 k-points, spin-polarised, 6 steps): 9 s on 4 vCPUs (AMD EPYC).", "PBEsol+U single point with band energies (10 atoms, 448 k-points, bands at 140 k-points, spin-polarised): 9 s on 16 vCPUs (AMD EPYC).", "PBEsol+U single point with band energies, 2 runs (10 atoms, 448 k-points, spin-polarised): 12 s (bands at 19 k-points) and 17 s (bands at 58 k-points) on 4 vCPUs (AMD EPYC).", "PBEsol+U DFPT permittivity and Born charges with their ground state (10 atoms, 100 k-points, spin-polarised): 33 s on 16 vCPUs (AMD EPYC).", "phono3py and FourPhonon, phonon Boltzmann transport with three-phonon scattering and randomly sampled four-phonon processes, after a fit of force constants to given forces (10 atoms, 1,089 three-phonon q-points): 3.9 min on 16 vCPUs (Intel Xeon).", "Together these used 6.7 vCPU-hours."]}}